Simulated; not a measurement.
{"formula": "CuP2", "space_group": "P2_1/c", "property": "relaxed structure and ground state", "method": {"name": "LDA", "program": "dft", "in_general": "The crystal is relaxed with density functional theory in a plane-wave PAW code, using LDA, the local density approximation, with spin. DFT starts from a learned potential's guess (PET-MAD or PET-OMat) where that lies near the starting structure, and from the starting structure too where the guess goes far. A few collinear magnetic orders are tried wherever a moment survives, and the relaxation keeps the starting symmetry unless such an order lowers it. All this is at 0 K, for perfectly ordered crystals, without zero-point energy, spin–orbit coupling, a Hubbard U or long-range dispersion forces.", "caveats": ["Its PAW files were made for PBE, and in tests two programs' LDA formation energies typically differed by 0.01 eV per atom, and by 0.02 in oxides."]}, "structure": {"cell": {"a": 5.685, "b": 4.722, "c": 7.375, "beta": 112.67}, "sites": [["Cu", "4e", 0.1451, 0.0349, 0.419], ["P", "4e", 0.2406, 0.7227, 0.697], ["P", "4e", 0.4049, 0.1199, 0.079]], "relaxed_in": "LDA", "starting_structure": "a measured one from the Crystallography Open Database", "before_relaxation": {"space_group": "P2_1/c", "cell": {"a": 5.802, "b": 4.807, "c": 7.525, "beta": 112.68}, "sites": [["Cu", "4e", 0.1435, 0.0395, 0.4158], ["P", "4e", 0.2493, 0.7212, 0.6989], ["P", "4e", 0.4066, 0.1147, 0.0805]]}}, "values": {"volume_Å3_per_atom": 15.22, "density_g_per_cm3": 4.56, "formation_energy_eV_per_atom": -0.167, "band_gap_eV": 0.71, "least_direct_gap_eV": 0.79, "magnetic_order": "none"}, "measured": ["Measured at an unlisted temperature: a = 5.802 Å, b = 4.807 Å, c = 7.525 Å and β = 112.68° (Acta Chemica Scandinavica 19, 229, 1965; COD 1541349). The relaxed volume is 5.7% smaller. In the measured cell, the relaxed fractional coordinates put every atom within 0.05 Å of its measured place."], "notes_on_the_results": {"notes": ["Relaxed CuP₂: space group P2_1/c, 12 atoms in the primitive cell, 15.22 Å³ per atom, 4.56 g/cm³", "Neighbours: Cu has 4 P at 2.21 to 2.41 Å and 1 Cu at 2.40 Å [CuP₄, with angles of 96 to 119°; 1 more P at 3.22 Å]. P1 has 2 P at 2.19 and 2.21 Å and 3 Cu (1 at 2.27, 1 at 2.32 and 1 at 2.41 Å). P2 has 3 P (2 at 2.19 and 1 at 2.21 Å) and 1 Cu at 2.21 Å.", "Formation energy: −0.167 eV per atom, from fcc Cu (space group Fm-3m) and black P (space group Cmce; measured enthalpies start from red P or else from white P, which lies higher).", "Magnetism: no moments survive from a start with parallel spins.", "Band gap (LDA): 0.71 eV, indirect, from a point near k = (0, 0.33, 0) to a point near k = (0.04, 0, −0.18). The least direct gap is 0.79 eV, at a point near k = (0.02, 0, 0.18). Here k is in the reciprocal axes of the conventional cell."]}, "run_times": {"this_calculation": ["LDA single point, 3 runs (12 atoms): from 7 s (54 k-points, spin-polarised) to 11 s (216 k-points) on 4 vCPUs (AMD EPYC), summing to 28 s.", "LDA relaxation (12 atoms, 96 k-points, 7 steps): 14 s on 4 vCPUs (AMD EPYC).", "LDA single point with band energies (12 atoms, 144 k-points, bands at 178 k-points): 10 s on 16 vCPUs (AMD EPYC).", "LDA single point with band energies, 2 runs (12 atoms, 144 k-points): 8 s (bands at 11 k-points) and 10 s (bands at 37 k-points) on 4 vCPUs (AMD EPYC).", "Together these used 6.7 vCPU-minutes."]}}